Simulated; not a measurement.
{"formula": "Y2MgAg5", "space_group": "I4/mmm", "property": "optical response and colour of a metal", "method": {"name": "r²SCAN", "program": "dft", "known_error": "In our tests on 21 metals, its reflectance near 633 nm missed the measured one by 4 percentage points in the median, but by 19 to 28 in copper, TiN and AuAl₂, and in an earlier test by 38 in VN."}, "notes": ["The spectrum is that of independent particles, without local fields or spin–orbit coupling. The free electrons' damping isn't calculated, but taken as 0.1 eV. The transitions between bands are smeared by 0.1 eV, and their lifetimes, which would smooth peaks and dips, are left out.", "A reflectance is a flat surface's at normal incidence, and the colour is that of its mirror reflection in daylight. They and ε are means over polarisations. The film is free-standing and has that mean ε, and the sunlight is AM1.5G. The sphere is far smaller than the wavelength, and a value for a range is a mean over photon energy.", "r²SCAN puts the filled d bands of Ag too high, so any transitions from them begin too low, in a true metal by some tenths of an eV.", "The lowest plasmon is taken as the first energy at which ε₁ rises through zero with an ε₂ under 2, or under 5 if that zero is sharp. The strongest peak of energy loss can lie far higher. Over 8 eV ε₁ often grazes zero, so the plasmon can be many eV wide, and another zero could have counted. Its energy hasn't been tested against measurement."], "values": {"unscreened_plasma_energy_of_free_electrons_eV": 4.64, "least_unscreened_plasma_energy_over_polarisations_eV": 4.2, "polarisation_of_plasmon_and_onset": "across c", "lowest_plasmon_eV": 9.73, "interband_onset_eV": null, "reflectance_percent": {"450 nm": 56, "550 nm": 56, "633 nm": 59, "650 nm": 59}, "permittivity_at_633_nm": {"ε1": -6.5, "ε2": 12}, "interband_ε2": {"0.5 eV": 56, "0.75 eV": 56, "1 eV": 32, "1.25 eV": 19, "1.5 eV": 15, "2 eV": 11, "3 eV": 9.9, "5 eV": 4.8}, "plasmonic_quality_−ε1/ε2_at_633_nm": 0.55, "colour_CIELAB": {"L*": 79, "a*": 3, "b*": 1, "C*": 3}, "sunlight_absorbed_by_an_opaque_piece_percent": 35, "daylight_through_a_10_nm_film_percent": 38, "width_of_hyperbolic_range_eV": 0.0, "absorption_of_a_small_sphere_in_water_um2_per_um3": {"400 to 700 nm": 24, "700 to 1350 nm": 6.0}, "mean_interband_ε2_from_800_to_2500_nm": 35}, "structure": {"cell": {"a": 4.983, "c": 13.402}, "sites": [["Y", "4e", 0, 0, 0.2593], ["Mg", "2a", 0, 0, 0], ["Ag", "2b", 0, 0, 0.5], ["Ag", "8g", 0, 0.5, 0.1105]], "relaxed_in": "r²SCAN", "starting_structure": "a calculated one from the Alexandria database"}, "ground_state": {"method": "r²SCAN", "program": "dft", "energy_above_hull_meV_per_atom": 89, "magnetic_order": "none"}, "notes_on_the_results": {"notes": ["The free electrons' plasma energy is 4.64 eV (4.9 across c and 4.2 along c). The plasmon is given for light polarised across c, where the crystal conducts best. That polarisation's ε₁ first rises through zero at 2.36 eV, but with an ε₂ of 12 that is too damped to count as a plasmon. The lowest zero that is sharp, or has little loss, is the plasmon at 9.73 eV.", "For light polarised across c, the ε₂ of the transitions between bands is already over 1 at 0.3 eV, the lowest energy that is looked at, so no onset is given. A clear window, in which it stays under 1 just above the plasmon, is looked for only where the plasmon lies under 5 eV.", "At 633 nm, by axis, ε is −2.1 + 13i across c and −15 + 10i along c. Depending on the polarisation, it reflects 50% across c and 77% along c, a contrast of 27 points.", "The absorption of a small sphere of it in water has no strong, clear peak between 0.5 and 5 eV, but rises to 81 μm² per μm³ by 5 eV. The sphere's plasmon needs ε₁ near −3.5 and a small ε₂.", "From 4.36 eV to 6.16 eV, ε₁ is negative for one polarisation and positive for another, and that is the widest of several such stretches. But to count as hyperbolic it has to be larger in size than ε₂ in both, and no such range is 0.05 eV wide. Within that stretch it comes nearest at 5.84 eV, where ε is −1.5 + 3.6i across c and 1.3 + 4.3i along c."]}, "run_times": {"this_property": ["r²SCAN single point with independent-particle optics (8 atoms, 392 k-points, 196-point k-mesh for the optics, 123 bands, k·p interpolation between the k-points): 59 s on 4 vCPUs (Intel Xeon)."]}}